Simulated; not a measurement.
{"formula": "SrCu5P3", "space_group": "Cmcm", "property": "electric field gradients and quadrupole couplings", "method": {"name": "r²SCAN", "program": "dft", "known_error": "In our tests on 74 crystals, 83 quadrupole couplings of various elements lay typically 10% from the measured ones, and within 25% four times in five, though small ones can be far off."}, "notes": ["The gradients are for atoms at rest. Vzz is the tensor's principal value of largest size. A coupling is the size of eQVzz/h, for the isotope's tabulated quadrupole moment Q (Stone, IAEA, INDC(NDS)-0833, 2021). A site's number counts its element's sites in the structure's order."], "caution": "Some of these results are doubtful; see the notes after them.", "values": {"sites": {"Sr": {"Vzz_1e21_V_per_m2": -0.57, "asymmetry": 0.76, "isotope": "87Sr", "quadrupole_coupling_size_MHz": 4.22, "highest_NQR_line_MHz": 0.668}, "Cu1": {"Vzz_1e21_V_per_m2": -2.37, "asymmetry": 0.3, "Vzz_axis": "towards a neighbouring Cu", "isotope": "63Cu", "quadrupole_coupling_size_MHz": 12.6, "highest_NQR_line_MHz": 6.4}, "Cu2": {"Vzz_1e21_V_per_m2": -0.86, "asymmetry": 0.85, "Vzz_axis": "towards a neighbouring P", "isotope": "63Cu", "quadrupole_coupling_size_MHz": 4.59, "highest_NQR_line_MHz": 2.55}, "Cu3": {"Vzz_1e21_V_per_m2": -1.0, "asymmetry": 0.64, "Vzz_axis": "at 52° to its shortest bond (to P)", "isotope": "63Cu", "quadrupole_coupling_size_MHz": 5.32, "highest_NQR_line_MHz": 2.84}, "P1": {"Vzz_1e21_V_per_m2": -1.82, "asymmetry": 0.02}, "P2": {"Vzz_1e21_V_per_m2": -2.87, "asymmetry": 0.14}}}, "structure": {"cell": {"a": 3.797, "b": 12.123, "c": 11.791}, "sites": [["Sr", "4c", 0, 0.1629, 0.25], ["Cu", "4a", 0, 0, 0], ["Cu", "8f", 0, 0.1926, 0.5646], ["Cu", "8f", 0, 0.4456, 0.1457], ["P", "4c", 0, 0.8802, 0.25], ["P", "8f", 0, 0.3803, 0.5459]], "relaxed_in": "r²SCAN", "starting_structure": "a calculated one from the Alexandria database"}, "ground_state": {"method": "r²SCAN", "program": "dft", "energy_above_hull_meV_per_atom": 0, "magnetic_order": "none"}, "notes_on_the_results": {"notes": ["By Löwdin's projections, Cu1's d orbitals hold 9.72 electrons, and dxy + dx²−y² − (dxz + dyz)/2 − dz² is −0.03, with z along the axis of Vzz; Cu2's d orbitals hold 9.72 electrons, and dxy + dx²−y² − (dxz + dyz)/2 − dz² is +0.03, with z along the axis of Vzz; Cu3's d orbitals hold 9.72 electrons, and dxy + dx²−y² − (dxz + dyz)/2 − dz² is +0.03, with z along the axis of Vzz. These counts move charge from anions to cations, so they compare only between sites with like neighbours, and to about 0.03 electron. A positive imbalance makes Vzz more positive, but uneven p orbitals, which aren't counted, often outweigh it.", "At Sr, P1 and P2, a coarser mesh of k-points may change the gradient by up to a quarter, or by 0.04 × 10²¹ V/m² where it is small.", "Where the asymmetry is near 1, Vzz's sign and axis say little."]}, "run_times": {"this_property": ["r²SCAN single point with electric field gradients, 2 runs (18 atoms): 16 s (324 k-points) and 47 s (768 k-points) on 16 vCPUs (Intel Xeon).", "r²SCAN single point (18 atoms, 324 k-points): 36 s on 16 vCPUs (Intel Xeon).", "Together these used 26 vCPU-minutes."]}}